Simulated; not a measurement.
{"formula": "C16H14CoN4O2S2", "space_group": "P-1", "property": "relaxed structure and formation energy", "method": {"name": "r²SCAN+rVV10", "program": "dft", "known_error": "On molecular and organic crystals with hydrogen in our tests, none with a Hubbard U, it put 14 formation energies 0.1 eV per atom below their measured enthalpies, and made volumes 5% too small, on average. Its competing phases and elements may have used one too. Put on one zero, their energies agreed within 0.13 meV per atom in nine of ten, but about one magnetic run in fifty ended in another state."}, "notes": ["The hull is built from a list of measured and predicted phases of these elements, in the same method. Most of those were relaxed by a learned potential and then loosely by DFT, which in a few left the potential's cell as it was.", "In our tests the cohesive energies of 22 transition metals missed by 0.4 eV per atom on average, and a compound carries its elements' errors in proportion.", "The formation energy leaves out zero-point energy, which matters with so much hydrogen.", "An organic compound can lie far above the hull and still keep, since its bonds change only over high barriers.", "The groups are judged by their atoms' distances, and leave out bonds to metals.", "A label such as C1 counts that element's sites, in the structure's order.", "Our list of phases has no other structure of this formula, so none was compared.", "Its gap is called direct or indirect in the zone of the magnetic cell, which is twice as large as the crystal's primitive cell and folds its bands.", "Without a U, the gap in r²SCAN+rVV10 of a compound with moments on an open d shell can be several times too narrow.", "r²SCAN+rVV10 can choose the wrong magnetic order, or give one to a crystal that really has none."], "caution": "Some of these results are doubtful; see the notes after them.", "structure": {"cell": {"a": 5.568, "b": 8.272, "c": 10.01, "alpha": 79.19, "beta": 85.57, "gamma": 67.53}, "sites": [["Co", "1a", 0, 0, 0], ["C", "2i", 0.0102, 0.5113, 0.7586], ["C", "2i", 0.057, 0.3574, 0.8539], ["C", "2i", 0.1039, 0.1594, 0.4536], ["C", "2i", 0.1845, 0.4402, 0.3373], ["C", "2i", 0.2495, 0.2792, 0.4471], ["C", "2i", 0.2639, 0.7011, 0.2338], ["C", "2i", 0.3241, 0.5494, 0.3308], ["C", "2i", 0.5833, 0.9001, 0.8724], ["O", "2i", 0.4183, 0.2507, 0.5289], ["N", "2i", 0.0753, 0.7492, 0.1418], ["N", "2i", 0.243, 0.0644, 0.1008], ["H", "2i", 0.1065, 0.7675, 0.5447], ["H", "2i", 0.1257, 0.5904, 0.7613], ["H", "2i", 0.1482, 0.0954, 0.3636], ["H", "2i", 0.163, 0.0583, 0.5443], ["H", "2i", 0.207, 0.3172, 0.9294], ["H", "2i", 0.3675, 0.7889, 0.23], ["H", "2i", 0.4791, 0.518, 0.4014], ["S", "2i", 0.3439, 0.8476, 0.8386]], "relaxed_in": "r²SCAN+rVV10", "before_relaxation": {"source": "a measured one from the Crystallography Open Database", "space_group": "P-1", "cell": {"a": 5.628, "b": 8.472, "c": 10.317, "alpha": 76.78, "beta": 87.54, "gamma": 73.48}, "sites": [["Co", "1a", 0, 0, 0], ["C", "2i", 0.003, 0.514, 0.754], ["C", "2i", 0.061, 0.358, 0.841], ["C", "2i", 0.135, 0.155, 0.415], ["C", "2i", 0.197, 0.443, 0.331], ["C", "2i", 0.255, 0.279, 0.426], ["C", "2i", 0.278, 0.702, 0.239], ["C", "2i", 0.336, 0.549, 0.33], ["C", "2i", 0.468, 0.912, 0.863], ["O", "2i", 0.408, 0.2504, 0.5122], ["N", "2i", 0.075, 0.748, 0.155], ["N", "2i", 0.303, 0.0363, 0.1108], ["H", "2i", 0.0644, 0.7941, 0.5766], ["H", "2i", 0.1135, 0.601, 0.7528], ["H", "2i", 0.1747, 0.1217, 0.3189], ["H", "2i", 0.2031, 0.0427, 0.4944], ["H", "2i", 0.2217, 0.3207, 0.9079], ["H", "2i", 0.3935, 0.7868, 0.2337], ["H", "2i", 0.4917, 0.5143, 0.4], ["S", "2i", 0.2649, 0.8639, 0.8392]]}}, "values": {"formation_energy_eV_per_atom": -0.088, "energy_above_hull_meV_per_atom": 253, "cohesive_energy_eV_per_atom": 5.01, "band_gap_eV": 1.3, "gap_is_direct": false, "least_direct_gap_eV": 1.32, "density_g_per_cm3": 1.66, "volume_Å3_per_atom": 10.73, "magnetic_order": "antiferromagnetic", "kind_of_order_is_decided_in_this_method": false, "net_moment_μB_per_formula_unit": 0.0, "covalent_groups_of_non_metals_per_formula_unit": {"C7H7NO": 2, "CNS": 2}, "dimensions_of_bonding": 1, "is_polar": false, "nearest_neighbours_Å": {"C–H": 1.08, "C–N": 1.17, "C–O": 1.22, "C–C": 1.38, "C–S": 1.63, "Co–N": 2.02}, "neighbours": {"Co": "4 N (2 at 2.02 and 2 at 2.19 Å) and 2 S at 2.51 Å [CoN₄S₂ octahedron, angles 86 to 94°]", "C1 and C7": "1 H at 1.08 Å and 2 C at 1.38 to 1.39 Å (C–C–C 119 to 120°)", "C2 and C6": "1 H at 1.08 Å, 1 N at 1.34 Å and 1 C at 1.38 to 1.39 Å (N–C–C 123°)", "C3": "3 H at 1.09 Å and 1 C at 1.49 Å", "C4": "3 C (2 at 1.39 and 1 at 1.50 Å)", "C5": "1 O at 1.22 Å and 2 C at 1.49 and 1.50 Å", "C8": "1 N at 1.17 Å and 1 S at 1.63 Å (N–C–S 179°)", "O": "1 C at 1.22 Å", "N1": "2 C at 1.34 Å (117° apart) and 1 Co at 2.19 Å", "N2": "1 C at 1.17 Å and 1 Co at 2.02 Å (C–N–Co 163°)", "H1, H2, H3, H4, H5, H6 and H7": "1 C at 1.08 to 1.09 Å", "S": "1 C at 1.63 Å and 1 Co at 2.51 Å (C–S–Co 101°)"}, "lowest_mixture_of_other_formulas": [{"formula": "C", "share_of_atoms": 0.389}, {"formula": "NH4CH2O2N", "space_group": "Ibam", "share_of_atoms": 0.235, "formation_energy_eV_per_atom": -0.731, "structure_is_from": "the Materials Project"}, {"formula": "(NH4)2S", "space_group": "Fm-3m", "share_of_atoms": 0.188, "formation_energy_eV_per_atom": -0.377, "structure_is_from": "OQMD"}, {"formula": "NH3", "space_group": "P2_13", "share_of_atoms": 0.068, "formation_energy_eV_per_atom": -0.365, "structure_is_from": "the Materials Project"}, {"formula": "Co3S4", "space_group": "Fd-3m", "share_of_atoms": 0.06, "formation_energy_eV_per_atom": -0.559, "structure_is_from": "the Materials Project"}, {"formula": "NH3·H2O", "space_group": "Pbca", "share_of_atoms": 0.06, "formation_energy_eV_per_atom": -0.675}], "energy_above_that_mixture_meV_per_atom": 253}, "measured": ["The calculation began from the structure of COD 4342640 (Werner et al., Inorganic chemistry, 2015, doi:10.1021/ic503029t).", "Measured: volume 11.77 Å³/atom (293 K, diffraction)."], "notes_on_the_results": {"notes": ["DFT reaches this structure both by itself and after a learned potential has taken the relaxation's first steps. No distortion of lower symmetry was looked for, except any that an order of spins or orbitals brings, so the crystal may be unstable against one.", "The crystal's relaxation moved far from the starting structure.", "Its volume ends 9% smaller than in the measured structure from which it began. The calculation leaves out thermal and zero-point expansion.", "An atom of Co has a shortest bond of 2.02 Å, against 2.22 in the starting structure.", "The strongest bonds, judged by their lengths, form chains, and the shortest contact between those is H–H at 1.96 Å. Between atoms other than H it is C–O at 3.12 Å.", "The formation energy is relative to ferromagnetic fcc Co (lower in r²SCAN+rVV10 than its usual form), graphite, O₂ molecules, N₂ molecules, H₂ molecules and orthorhombic S₈.", "With one of its ions in another spin state, the crystal lies about as low, and the real one may be in that state. With one of its ions in another spin state, the crystal lies lower than in the state to which the values belong."]}, "run_times": {"relaxation_and_ground_state": ["The learned potential PET-OMat, first guess at the structure, which DFT may not use (39 atoms): 26 s on 4 vCPUs (AMD EPYC).", "r²SCAN+rVV10 single point, 25 runs: from 11 s (39 atoms, 24 k-points, light settings) to 69 s (39 atoms, 120 k-points, spin-polarised) on 16 vCPUs (AMD EPYC), summing to 11 min.", "r²SCAN+rVV10 relaxation, 15 runs: from 17 s (39 atoms, 24 k-points, spin-polarised, 2 steps) to 2.9 min (78 atoms, 60 k-points, spin-polarised, 6 steps) on 16 vCPUs (AMD EPYC), summing to 17 min.", "r²SCAN+rVV10 single point with band energies, 3 runs (78 atoms, 60 k-points, spin-polarised): from 82 s (bands at 30 k-points) to 2.6 min (bands at 96 k-points) on 16 vCPUs (AMD EPYC), summing to 6.0 min.", "Together these used 9.3 vCPU-hours."]}}